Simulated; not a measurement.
{"formula": "CeAuBr6", "space_group": "C2/m", "property": "Mössbauer parameters", "of": {"nucleus": "197Au"}, "method": {"name": "r²SCAN+rVV10", "program": "dft", "known_error": "Those of linear gold(I) were 11 to 38% too small, and those of square-planar gold(III) up to 1.9 mm/s off, most of all where the measured one is near zero. These runs use the DFT code's usual PAW data, as the ground state did."}, "notes": ["The hyperfine field rests on the calculated magnetic order, leaves out its orbital and dipolar parts, which can be as large, and isn't given as a value. It has hardly been tested at this nucleus, and may be several times off.", "Spin–orbit coupling is left out, which can move the gradients at and beside Ce and Au. In our tests it moved some heavy elements' by next to nothing, and Bi's in Bi₂Se₃ by over half.", "The gradients are those of the magnetic state, whose order, uneven filling of the orbitals or slight distortion can give a site a gradient or an asymmetry that the structure's symmetry forbids.", "The line was fitted to shifts from −1.47 to +2.45 mm/s, so one outside that range may be further off.", "The remaining notes are on the crystal's structure and ground state.", "r²SCAN leaves the 4f electron of trivalent Ce at the Fermi level, which can make an insulator a metal. A partly filled 4f shell has several states in r²SCAN, and a calculation can end in one that is up to 0.1 eV per atom above the lowest.", "Without a U, the gap in r²SCAN+rVV10 of a compound with moments on an open d shell can be several times too narrow.", "r²SCAN+rVV10 can choose the wrong magnetic order, or give one to a crystal that really has none."], "caution": "The crystal's structure or ground state is in some doubt; see the notes after the results.", "structure": {"cell": {"a": 6.876, "b": 11.236, "c": 6.899, "beta": 99.72}, "sites": [["Ce", "2a", 0, 0, 0], ["Au", "2c", 0, 0, 0.5], ["Br", "4i", 0.3567, 0, 0.2379], ["Br", "8j", 0.1414, 0.1657, 0.7417]], "relaxed_in": "r²SCAN+rVV10", "starting_structure": "a calculated one from the Alexandria database"}, "values": {"sites": {"Au": {"isomer_shift_mm_per_s": null, "quadrupole_splitting_mm_per_s": 0.22, "Vzz_1e21_V_per_m2": 2.06, "asymmetry": 0.44, "Vzz_axis": "along c", "contact_hyperfine_field_T": null}}}, "ground_state": {"method": "r²SCAN+rVV10", "program": "dft", "energy_above_hull_meV_per_atom": 90, "magnetic_order": "antiferromagnetic"}, "notes_on_the_results": {"notes": ["The parameters are for atoms at rest. Velocities are for the γ ray of 77.3 keV. The splitting has the sign of eQVzz, for the ground level's tabulated quadrupole moment Q of +547 mb (Stone, IAEA, INDC(NDS)-0833, 2021).", "At Au the isomer shift comes out as −1.93 mm/s.", "At Au the calculation gives a contact hyperfine field of size 83.2 T.", "By Löwdin's projections in the DFT code, Au's d orbitals hold 9.52 electrons, and dxy + dx²−y² − (dxz + dyz)/2 − dz² is +0.02, with z along the axis of Vzz. These counts move charge from anions to cations, so they compare only between sites with like neighbours, and to about 0.03 electron. A positive imbalance makes Vzz more positive, but uneven p orbitals, which aren't counted, often outweigh it.", "The isomer shift is against a source in Pt, from the density at the nucleus by a straight line that is fitted to the measured shifts of 12 sites. It misses those by nearly a fifth of their range, so the shift isn't given as a value.", "The remaining notes are on the crystal's structure and ground state.", "Its Ce comes out tetravalent, with no moment, which is doubtful in a compound without N, O, F or Cl: in our tests Ce was trivalent in all 30 such compounds that had a gap and a measured structure, though most of their formulas ask for that. So the real crystal, if it exists, may have moments on Ce, and then a narrower gap or none, whatever the method's usual error."]}, "run_times": {"this_property": ["r²SCAN+rVV10 single point with electric field gradients (16 atoms, 180 k-points, spin-polarised): 25 s on 16 vCPUs (Intel Xeon).", "r²SCAN+rVV10 single point (16 atoms, 180 k-points, spin-polarised): 1.8 min on 16 vCPUs (Intel Xeon).", "Together these used 35 vCPU-minutes."]}}